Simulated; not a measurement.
{"formula": "Hf2Ir", "space_group": "Fd-3m", "property": "Raman spectrum", "method": {"name": "harmonic modes at Γ, from force constants by perturbation theory in r²SCAN", "program": "The DFT code, with our own scripts for the modes and their symmetries", "known_error": "In our tests on 8 metals, half of 23 measured Raman lines were met within 2.1%, but three were 13 to 15% off; none of those crystals had an imaginary mode at Γ."}, "notes": ["The lines' areas aren't calculated.", "The k-points can move a metal's low modes far: in our tests a denser mesh raised one by half in one metal, and made a large imaginary one real in another.", "The values leave out spin–orbit coupling."], "caution": "Some of these results are doubtful; see the notes after them.", "structure": {"origin_choice": 2, "cell": {"a": 12.346}, "sites": [["Hf", "16c", 0, 0, 0], ["Hf", "48f", 0.4379, 0.125, 0.125], ["Ir", "32e", 0.2225, 0.2225, 0.2225]], "relaxed_in": "r²SCAN", "starting_structure": "a calculated one from the Materials Cloud three-dimensional crystals database, as copied in the data set Massive Atomic Diversity"}, "values": {"lines_allowed_by_symmetry": 9, "strongest_line_cm-1": null, "strongest_line_percent_of_area": null, "strongest_line_efficiency_1e-9_per_cm_per_sr": null, "total_efficiency_1e-9_per_cm_per_sr": null, "lines": [{"frequency_cm-1": 76, "symmetry": "Eg", "kinetic_energy_and_motion": "Hf 53%, Ir 47%"}, {"frequency_cm-1": 81, "symmetry": "T2g", "kinetic_energy_and_motion": "Hf 54%, Ir 46%"}, {"frequency_cm-1": 85, "symmetry": "Eg", "kinetic_energy_and_motion": "Ir 53%, Hf 47%"}, {"frequency_cm-1": 98, "symmetry": "T2g", "kinetic_energy_and_motion": "Ir 62%, Hf 38%"}, {"frequency_cm-1": 111, "symmetry": "A1g", "kinetic_energy_and_motion": "Ir 98%"}, {"frequency_cm-1": 120, "symmetry": "T2g", "kinetic_energy_and_motion": "Ir 75%, Hf 25%"}, {"frequency_cm-1": 132, "symmetry": "A1g", "kinetic_energy_and_motion": "Hf 98%"}, {"frequency_cm-1": 146, "symmetry": "T2g", "kinetic_energy_and_motion": "Hf 91%"}, {"frequency_cm-1": 163, "symmetry": "T2g", "kinetic_energy_and_motion": "Hf 92%"}], "optical_modes_by_where_symmetry_allows_them": {"Raman": "2A1g + 2Eg + 5T2g", "infrared": "6T1u", "neither Raman nor infrared": "3A2u + 3Eu + 3T1g + 4T2u"}}, "ground_state": {"method": "r²SCAN", "program": "dft", "energy_above_hull_meV_per_atom": 42, "magnetic_order": "none"}, "notes_on_the_results": {"notes": ["In r²SCAN the crystal has no gap, so any laser would be in resonance.", "An imaginary frequency means that in r²SCAN the crystal would distort along that vibration. Moving the atoms along the vibration at 45i cm⁻¹ would lower the space group to F-43m.", "An imaginary mode, A2u at 45i cm⁻¹, isn't Raman-active, and so isn't among the lines.", "Its harmonic spectrum, by frozen waves, has a mode of 42i cm⁻¹ at Γ, so the crystal may distort at 0 K, and all of this is for the undistorted structure.", "The remaining notes are on the crystal's structure and ground state.", "The crystal lies 42 meV per atom above another structure of this formula, one from OQMD in space group Pnma."]}, "run_times": {"this_property": ["r²SCAN DFPT Γ-point phonons with their ground state (24 atoms, 6×6×6 k-mesh): 75 min on 32 vCPUs (Intel Xeon)."]}}